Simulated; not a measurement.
{"step": "CH3CH2C* → CH3CHC* + H*", "face": "NiSi₂(111)", "about": "Part of a network of reactions for the thermal atomic layer deposition of NiSi2 on itself. The slab was cut from the crystal at rev-vdW-DF2's lattice (a = 5.437 Å), and is 10.9 Å thick, with its lowest 50% of atoms held and Si outermost. In rev-vdW-DF2 it had the lowest surface energy of 18 endings of 9 low-index faces that aren't polar, each in its smallest cell, at chemical potentials midway between those of the film's equilibria with its two neighbouring solids. In rev-vdW-DF2's tests of this slab with Cl, CO and an adatom, a finer k-mesh than the energies' moved an energy of adsorption by up to 0.02 eV (2.5%), a wider cell (where the site was the same) by 0.009 eV (1.1%), and more held layers by 0.01 eV (1.2%), where the percentages are of those energies' mean size.", "method": "Plane-wave PAW DFT in our DFT code. rev-vdW-DF2 made the structures and vibrations, from starts that learned potentials proposed, and r²SCAN+rVV10, optB88-vdW and RPBE are single points on those structures. optB88-vdW is close kin to rev-vdW-DF2, so their agreement shows little, and RPBE has no dispersion, so it binds large fragments too weakly. A star marks what is adsorbed. Each fragment is alone in its cell on a clean face, where a film that grows is crowded and rough. Energies are electronic, with no zero-point energy unless they say so. The slab is Ni36Si72, with its lowest 54 atoms held, in a cell of 1.15 nm² by 27.5 Å, with a dipole correction. Its k-mesh is 2×2 shifted for structures and 3×3 shifted for energies, which are extrapolated from a Gaussian smearing of 0.2 eV. Each energy had a search for lower electronic states. rev-vdW-DF2's also tested for a magnet, and the other methods have spin only where it found one. Wavenumbers are with the slab held still, so by the reduced mass the stretch of a bond to one of its atoms is too low, by up to about half where that atom is much the lighter. Reactants and products are each at their lowest found, and apart, from runs that aren't among those timed here. Atoms count as bonded within 1.22 times the sum of their covalent radii plus 0.1 Å, and hollows of different stacking aren't told apart.", "search": "The learned potential PET-MAD began 18 scans and 40 guesses with the bonds half made, and refined the lowest, which it also tried at 24 other places. Another learned potential climbed from 32 copies of the lowest tops. DFT tried 1 of the lowest paths, and a lower one may exist. Moves between sites and conformers are taken to be faster than the step. One calculator jumped between all these structures, which is the likely cause of any warning on its trajectory's energy.", "known_errors": ["Against 15 barriers of small molecules on Ru, Rh, Ir and NiAl, derived from measurements (three are those of functionals that match molecular beams, one of them RPBE), the mean absolute error was 0.41 eV (46% of the mean size) in rev-vdW-DF2, 0.50 (55%) in r²SCAN+rVV10, 0.35 (39%) in optB88-vdW and 0.16 (18%) in RPBE. On average rev-vdW-DF2 put the 7 from the gas 0.56 eV (77%) too low, the 5 splittings on the surface 0.29 eV (31%) too low and the 3 recombinations 0.28 eV (22%) too high. In rev-vdW-DF2, 29 differences between them of over 0.2 eV (0.87 on average) were 58% off, and 86% had the right sign. So rev-vdW-DF2 missed our pass mark (0.2 eV and 25%, with differences under 50% off and 85% right in sign). RPBE met it. Trends between faces are barely tested. No measured case had a halogen, a precursor or a large ligand, or was on Mo or a silicide.", "A random 162 steps were searched again on PET-MAD alone, about three times as hard and from another seed. In rev-vdW-DF2 its top was over 0.1 eV lower (about 14% of a typical barrier) in 24, and that much higher in 11. Only 10 of the lower ones were converged saddles that lead to the products, and those were at most 0.5 eV lower.", "As a test of the program alone, VASP made r²SCAN+rVV10 single points on the same structures for 1099 steps of smaller fragments without spin. Its barriers differed from our DFT code's by a mean 0.004 eV (0.6% of their mean size), and by at most 0.03."], "outcome": "The top is a saddle that was converged on DFT's forces, with a negative curvature along its mode. DFT relaxations from its two sides gave the structures before and after it. Those could stop at 0.05 eV/Å, so either may be a shelf and no true minimum.", "top_above_the_reactants_eV": {"rev-vdW-DF2": 0.83, "r²SCAN+rVV10": 0.79, "optB88-vdW": 0.86, "RPBE": 0.89, "range": "0.10 eV, 12% of their mean size (0.07 eV without RPBE)"}, "reaction_energy_eV": {"rev-vdW-DF2": -0.06, "r²SCAN+rVV10": -0.19, "optB88-vdW": -0.06, "RPBE": 0.01, "range": "0.20 eV, of values near zero (0.13 eV without RPBE)", "signs": "too near zero to tell"}, "rates": {"about": "By transition-state theory, at kT/h over the highest in free energy of the top and the two sides, with no tunnelling, diffusion or count of equivalent paths. Where two fragments meet, a constant is per site, and is to be multiplied by both coverages. The adsorbate's atoms vibrate harmonically on a rigid slab, with imaginary modes and those under 50 cm⁻¹ raised to that, which understates the entropy of what is loosely bound.", "°C": [200, 300, 400], "forward": {"rev-vdW-DF2_zero_point_change_to_the_top_eV": -0.17, "rev-vdW-DF2_prefactor_over_the_top_at_300_°C_per_s": "8.1e+12", "log10_rate_constant_per_s": {"rev-vdW-DF2": [5.9, 7.2, 8.1], "r²SCAN+rVV10": [6.2, 7.4, 8.3], "optB88-vdW": [5.5, 6.8, 7.8], "RPBE": [5.2, 6.6, 7.6], "range": [1.0, 0.8, 0.7], "range_without_RPBE": [0.7, 0.6, 0.5]}}, "backward": {"rev-vdW-DF2_zero_point_change_to_the_top_eV": -0.06, "rev-vdW-DF2_prefactor_over_the_top_at_300_°C_per_s": "2.1e+13", "log10_rate_constant_per_s": {"rev-vdW-DF2": [4.4, 6.0, 7.1], "r²SCAN+rVV10": [3.3, 5.1, 6.4], "optB88-vdW": [4.1, 5.8, 6.9], "RPBE": [4.5, 6.1, 7.2], "range": [1.2, 1.0, 0.8], "range_without_RPBE": [1.1, 0.9, 0.7]}}}, "in_rev-vdW-DF2": {"apart": {"CH3CH2C*": "C to 1 Ni and 2 Si", "CH3CHC*": "C to 1 Ni and 2 Si; C to 1 Si", "H*": "H to 1 Si"}, "along_the_path": {"before": {"eV_against_the_top_on_the_structures_mesh": -0.8, "parting_C2–H3_Å": 1.11, "bonded": "C to 1 Ni and 2 Si"}, "top": {"eV_against_the_top_on_the_structures_mesh": 0.0, "parting_C2–H3_Å": 1.58, "bonded": "C to 1 Ni and 2 Si; H to 1 Si"}, "after": {"eV_against_the_top_on_the_structures_mesh": -0.42, "parting_C2–H3_Å": 2.77, "bonded": "C to 1 Ni and 2 Si; H to 1 Si"}}, "at_the_top": {"bonds_to_the_slab_Å": {"C1–Si(s)": [1.96, 1.96], "C1–Ni(s)": [2.09], "H3–Si(s)": [1.61]}, "own_bonds_Å": {"C1–C2": 1.43, "C2–H4": 1.1, "C2–C5": 1.5, "C5–H6": 1.1, "C5–H7": 1.1, "C5–H8": 1.1}, "bader_charge_e": -1.59, "bader_charges_e": {"C1": -1.3, "C2": -0.01, "H3": -0.4, "H4": 0.04, "C5": 0.03, "H6": 0.01, "H7": 0.03, "H8": 0.01}, "work_function_eV": {"clean": 4.74, "with_it": 4.27}, "d_band_centre_of_the_bonded_atoms_when_clean_eV": -2.67, "largest_move_of_a_slab_atom_Å": 0.3, "wavenumbers_cm-1": "958i 86 132 170 252 278 375 449 591 714 909 957 1006 1074 1188 1323 1348 1417 1425 1519 2923 2971 2983 3016", "structure_Å": "C1 0.00 0.00 1.01; C2 0.83 -0.44 2.09; H3 2.08 -1.14 1.44; H4 1.47 0.32 2.57; C5 0.43 -1.58 2.99; H6 0.02 -2.42 2.43; H7 -0.35 -1.23 3.69; H8 1.28 -1.93 3.59; Ni(s) 0.58 -0.33 -0.97; Si(s) -1.32 -1.17 0.15; Si(s) 0.35 1.73 0.15; Si(s) 2.50 -1.43 -0.09"}}, "run_times": ["a search for a fragment's poses with the learned potential PET-MAD (116 atoms): 1,089 s on 16 vCPUs (AMD EPYC).", "a search for a step's saddles with the learned potential PET-MAD (116 atoms): 2,453 s on 16 vCPUs (AMD EPYC).", "rev-vdW-DF2 search for a saddle and its ends in our DFT code, with the learned potential PET-MAD choosing the steps (116 atoms): 586 s on 16 vCPUs (Intel Xeon).", "rev-vdW-DF2 relaxation of a slab in our DFT code (108 atoms): 33 s on 16 vCPUs (AMD EPYC).", "rev-vdW-DF2 single point on a slab in our DFT code, with a search for lower electronic states, 3 runs (108 to 116 atoms): 26 to 698 s each on 16 vCPUs (AMD EPYC).", "r²SCAN+rVV10 single point on a slab in our DFT code, with a search for lower electronic states, 2 runs (108 to 116 atoms): 128 to 270 s each on 16 vCPUs (AMD EPYC).", "optB88-vdW single point on a slab in our DFT code, with a search for lower electronic states, 2 runs (108 to 116 atoms): 47 to 88 s each on 16 vCPUs (AMD EPYC).", "RPBE single point on a slab in our DFT code, with a search for lower electronic states, 2 runs (108 to 116 atoms): 45 to 70 s each on 16 vCPUs (AMD EPYC).", "searches for saddles and their ends with a learned potential, and not DFT (116 atoms): 35 s on one shared H100.", "rev-vdW-DF2 force constants of an adsorbate by finite differences in our DFT code, 2 runs (116 atoms): 650 to 706 s each on 16 vCPUs (AMD EPYC)."]}